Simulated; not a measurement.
{"formula": "Cs3Np3ZrS8", "space_group": "R-3m", "property": "magnetic ground state among collinear orders", "method": {"name": "r²SCAN+rVV10", "program": "dft", "known_error": "On compounds of Ce, Yb and the actinides in our tests, it told rightly whether a magnet has a net moment or is an antiferromagnet in 29 of 41, and gave moments to 30 of 43 that have no magnetic order."}, "notes": ["The moments are spins alone, and a site's is that within a sphere whose radius is about 0.4 of its atom's shortest bond.", "A label such as S1 counts that element's sites, in the structure's order.", "The values with spin–orbit coupling rest on a further run, with no atom moved and the spins started along c. All the others leave it out. A small change in an actinide's spin doesn't show that the coupling matters little.", "A partly filled 5f shell has several states in r²SCAN, and a calculation can end in one that is up to 0.1 eV per atom above the lowest, with another gap and another ranking of the magnetic orders.", "The moments on neptunium are the spins alone, without the orbital moment, which opposes the spin and is usually as large or larger. The real moments on neptunium, and their order, may be quite different, or they may vanish.", "r²SCAN puts the filled 5f levels of neptunium too high and the empty ones too low, so the real gap may be much wider than r²SCAN's.", "With spin–orbit coupling a gap in r²SCAN+rVV10 is usually too narrow, so it needn't be nearer the real one than the gap without."], "caution": "Some of these results are doubtful; see the notes after them.", "structure": {"cell": {"a": 8.112, "c": 24.395}, "sites": [["Cs", "9d", 0.5, 0, 0.5], ["Np", "9e", 0.5, 0, 0], ["Zr", "3a", 0, 0, 0], ["S", "6c", 0, 0, 0.2716], ["S", "18h", 0.1556, 0.8444, 0.0588]], "relaxed_in": "r²SCAN+rVV10", "starting_structure": "a calculated one from the Alexandria database"}, "values": {"magnetic_order": "ferromagnetic", "kind_of_order_is_decided_in_this_method": false, "net_moment_μB_per_formula_unit": 12.0, "magnetisation_T": 0.3, "site_moments_μB": {"Np": 3.6, "Zr": 0.09, "S1": -0.05}, "with_spin_orbit": {"sizes_of_spin_moments_μB": {"Np": 3.44}, "net_spin_moment_μB_per_formula_unit": 11.63}, "without_it_on_the_same_k_points": {"sizes_of_spin_moments_μB": {"Np": 3.6}, "net_spin_moment_μB_per_formula_unit": 12.0}, "list_of_orders": null}, "ground_state": {"method": "r²SCAN+rVV10", "program": "dft", "energy_above_hull_meV_per_atom": 21}, "notes_on_the_results": {"notes": ["The magnetic order is undecided, since the lowest states are too close to rank with confidence. One of them has opposed spins and no net moment, and the values are for another.", "This is the lowest state found from four collinear starts. With the full k-points, and relaxed only where that promised a gain, the best other state lies within 0.1 meV per Np of it. The gap depends on the order: in r²SCAN+rVV10 and on the same k-points, another state, with opposed spins and no net moment, has a gap that is 0.10 eV wider.", "The runs that ranked the magnetic orders may have filled the f orbitals differently, so the energies of the first, rougher runs aren't listed.", "A run with spin–orbit coupling can settle in several states, so it was started both afresh and from the saved density of a run without the coupling. The start from the density gives the values with the coupling, since it ended 148 meV per Np atom below the fresh start, which had no gap, or one under 0.05 eV. These starts can't rule out a still lower state. Each run that read the density was on the DFT code, and its time includes a repeat of the run that saved it."]}}